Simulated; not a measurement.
{"formula": "U2Pt2Sn", "space_group": "P4_2/mnm", "property": "relaxed structure and formation energy", "method": {"name": "r²SCAN", "program": "dft", "known_error": "On compounds of Pa to Cm in our tests, with or without rVV10, it missed over 50 measured formation enthalpies by 0.07 to 0.08 eV per atom and 147 volumes by 2.2% on average. Its competing phases and elements may have used any of our builds. Put on one zero, their energies agreed within 0.13 meV per atom in nine of ten, but about one magnetic run in fifty ended in another state."}, "notes": ["The values with spin–orbit coupling rest on a further run, with no atom moved and the spins started along c. All the others leave it out. With Pa to Cm we haven't tested the coupling's effect on the formation energy against measurement, and it can differ much between functionals and between programs.", "The hull is built from a list of measured and predicted phases of these elements, in the same method. Most of those were relaxed by a learned potential and then loosely by DFT, which in a few left the potential's cell as it was.", "In our tests the cohesive energies of 22 transition metals missed by 0.4 eV per atom on average, and a compound carries its elements' errors in proportion.", "In our tests the cohesive energies of Th to Cm missed by up to 1 eV per atom.", "The states at the Fermi level are averaged over about 0.1 eV.", "A label such as U1 counts that element's sites, in the structure's order.", "The formation energy is relative to α-U, fcc Pt and grey Sn.", "r²SCAN puts grey tin, the reference for Sn, about 0.1 eV per atom too far below white tin, the metal (against the real difference in Mehl et al., arXiv:2010.07168). So a metal's formation energy can be about 0.1 eV too high for each Sn atom, as our fit to measured intermetallics also finds, with a wide scatter. That changes its energy above the hull only where elemental Sn is a competing phase.", "A partly filled 5f shell has several states in r²SCAN, and a calculation can end in one that is up to 0.1 eV per atom above the lowest, with another gap and another ranking of the magnetic orders. In our tests, r²SCAN's volumes for metals with moments on uranium ran from 4% too small to 7% too large.", "The moments on uranium are the spins alone, without the orbital moment, which opposes the spin and is usually as large or larger. The real moments on uranium, and their order, may be quite different, and in many such metals they vanish.", "Uranium has no stable isotope, so this crystal is radioactive.", "DFT can miss strong correlation in the 5f bands of uranium, so the real states at the Fermi level may be quite different.", "r²SCAN can give a metal moments that are too large, or that the real one lacks, and can choose the wrong order."], "caution": "Some of these results are doubtful; see the notes after them.", "structure": {"cell": {"a": 7.802, "c": 7.412}, "sites": [["U", "4f", 0.1676, 0.1676, 0], ["U", "4g", 0.3202, 0.6798, 0], ["Pt", "8j", 0.3712, 0.3712, 0.2376], ["Sn", "4d", 0, 0.5, 0.25]], "relaxed_in": "r²SCAN", "before_relaxation": {"source": "a calculated one from the Materials Project", "space_group": "P4_2/mnm", "cell": {"a": 7.746, "c": 7.316}, "sites": [["U", "4f", 0.1545, 0.1545, 0], ["U", "4g", 0.3132, 0.6868, 0], ["Pt", "8j", 0.3687, 0.3687, 0.2191], ["Sn", "4d", 0, 0.5, 0.25]]}}, "values": {"formation_energy_eV_per_atom": -0.83, "energy_above_hull_meV_per_atom": 0, "cohesive_energy_eV_per_atom": 5.94, "band_gap_eV": 0.0, "states_at_fermi_level_per_eV_per_atom": 0.77, "unenhanced_sommerfeld_coefficient_mJ_per_K2_per_mol_of_atoms": 1.82, "density_g_per_cm3": 14.5, "volume_Å3_per_atom": 22.56, "magnetic_order": "ferrimagnetic", "kind_of_order_is_decided_in_this_method": false, "net_moment_μB_per_formula_unit": 0.09, "formation_energy_with_spin_orbit_eV_per_atom": -0.829, "band_gap_with_spin_orbit_eV": 0.0, "states_at_fermi_level_with_spin_orbit_per_eV_per_atom": 0.93, "dimensions_of_bonding": 3, "is_polar": false, "nearest_neighbours_Å": {"Pt–Pt": 2.84, "U–Pt": 2.85, "Pt–Sn": 3.07}, "neighbours": {"U1": "6 Pt (2 at 2.85 and 4 at 3.04 Å), 4 Sn at 3.45 Å and 3 U (1 at 3.70 and 2 at 3.71 Å)", "U2": "6 Pt (2 at 2.87 and 4 at 3.01 Å), 4 Sn at 3.41 Å and 2 U at 3.71 Å", "Pt": "1 Pt at 2.84 Å, 6 U at 2.85 to 3.04 Å and 2 Sn at 3.07 Å", "Sn": "4 Pt at 3.07 Å and 8 U (4 at 3.41 and 4 at 3.45 Å)"}, "shortest_distances_of_other_pairs_Å": {"Sn–Sn": 3.71}, "lowest_mixture_of_other_formulas": [{"formula": "UPtSn", "space_group": "F-43m", "share_of_atoms": 0.6, "formation_energy_eV_per_atom": -0.769, "structure_is_from": "the Materials Project"}, {"formula": "UPt", "space_group": "Cmcm", "share_of_atoms": 0.4, "formation_energy_eV_per_atom": -0.845, "structure_is_from": "the Materials Project"}], "energy_above_that_mixture_meV_per_atom": -31}, "measured": ["The measured magnetic order is antiferromagnetic, by neutron diffraction, at low temperature (Prokeš et al., 1996).", "The measured Néel temperature is about 15 K, by susceptibility, heat capacity and resistivity (Prokeš et al., 1996).", "The measured Sommerfeld coefficient is 327 mJ/K² per mole of formula units, by heat capacity (Prokeš et al., 1996).", "A real order can be non-collinear, or repeat over a longer distance than any of the few arrangements that are calculated.", "Measured: Sommerfeld coefficient 65.4 mJ/(K² mol of atoms) (by heat capacity).", "Measured: band gap 0 eV (a metal, no gap)."], "notes_on_the_results": {"notes": ["DFT reaches this structure both by itself and after a learned potential has taken the relaxation's first steps. No distortion of lower symmetry was looked for, except any that an order of spins or orbitals brings, so the crystal may be unstable against one.", "Another structure of this formula, one from the Materials Project in space group P4/mbm, lies 2 meV per atom above the crystal, which counts as a tie, and has nearly the same volume.", "The relaxed crystal is itself among the listed phases, one from the Materials Project, and the Materials Project or the COD lists a sample in its space group.", "The magnetic order is undecided, since the lowest states are too close to rank with confidence. Its opposed U moments are equal, as in an antiferromagnet, and it counts as ferrimagnetic only because no symmetry relates their sites.", "Spin–orbit coupling's change in the states at the Fermi level is so large that it may come from a sharp peak in the density of states, and is then unreliable."]}, "run_times": {"relaxation_and_ground_state": ["r²SCAN single point, 51 runs: from 18 s (20 atoms, 96 k-points, light settings) to 22 min (40 atoms, 54 k-points, spin-polarised, light settings) on 4 vCPUs, summing to 3.0 h.", "r²SCAN relaxation (20 atoms, 5×5×5 k-mesh, spin-polarised, 9 steps): 13 min on 16 vCPUs (Intel Xeon).", "r²SCAN relaxation, 4 runs (20 atoms, spin-polarised): from 13 min (36 k-points, 5 steps) to 30 min (200 k-points, 4 steps) on 4 vCPUs, summing to 84 min.", "r²SCAN single point with band energies, 2 runs (20 atoms, 200 k-points, bands at 58 k-points, spin-polarised): 2.1 to 2.4 min each on 4 vCPUs.", "r²SCAN single point with band energies (20 atoms, 200 k-points, bands at 58 k-points, spin-polarised): 16 min on 4 vCPUs (Intel Xeon 6975P-C).", "r²SCAN single point with density of states (20 atoms, 54 k-points, 432-point k-mesh for the density of states, spin-polarised): 2.6 min on 4 vCPUs (Intel Xeon 6975P-C).", "r²SCAN+SOC single point with density of states (20 atoms, 54 k-points, 432-point k-mesh for the density of states): 2.2 min on 16 vCPUs (Intel Xeon).", "Together these used 23 vCPU-hours."]}}